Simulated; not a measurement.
{"formula": "Ca2Mg3Si4", "space_group": "C2/m", "property": "band gap", "method": {"name": "HSE06, without phonons or spin–orbit coupling", "program": "dft", "known_error": "In our tests HSE06 closed several narrow gaps, of up to 0.3 eV, and an optical one of 0.75 eV. A zero can also be false where the real crystal has a lower symmetry."}, "values": {"band_gap_eV": 0.0}, "structure": {"cell": {"a": 12.008, "b": 4.371, "c": 14.75, "beta": 95.76}, "sites": [["Ca", "4i", 0.0492, 0, 0.3653], ["Ca", "4i", 0.1362, 0, 0.0943], ["Mg", "4i", 0.1267, 0, 0.8531], ["Mg", "4i", 0.2247, 0, 0.5696], ["Mg", "4i", 0.3245, 0, 0.2949], ["Si", "4i", 0.299, 0, 0.7516], ["Si", "4i", 0.4024, 0, 0.4729], ["Si", "4i", 0.427, 0, 0.0495], ["Si", "4i", 0.4938, 0, 0.7936]], "relaxed_in": "r²SCAN", "starting_structure": "a guess, made by putting other elements into another crystal's structure, and relaxing or resizing it with learned potentials"}, "ground_state": {"method": "r²SCAN", "program": "dft", "energy_above_hull_meV_per_atom": 26, "band_gap_eV": 0.0, "magnetic_order": "none"}, "run_times": {"this_property": ["HSE06 single point with band energies (18 atoms, 54 k-points, bands at 9 k-points): 24 s on 32 vCPUs (AMD EPYC)."]}}